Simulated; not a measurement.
{"material": "amorphous SiO₂/largely crystalline HfO₂ with an oxide layer of 50% B and 50% Mg", "family": "dipole layers between amorphous silica and largely crystalline hafnia", "design": {"dopant": "Mg", "codopant": "B", "share": 50}, "added_cations_1e14_per_cm2": {"B": 3.63, "Mg": 3.63}, "method": "Learned potentials made this structure. NEP89 quenched the two films, and PET-MAD relaxed them, and then, with every mass set to 25 u, melted the middle of the stack at 5000 K, held it at 3200 K for 4.5 ps, cooled it to 1400 K in 9 ps and then to 100 K, and relaxed it. r²SCAN at 500 eV (PAW, Γ point, dipole correction) then relaxed it for up to 12 steps, towards 0.12 eV/Å. Atoms tagged 0 stayed where the potentials put them, and those tagged 2 moved as one body. The undoped stacks' and crystalline oxides' values were calculated beforehand in the DFT code, with the same PAW files. A threshold shift is the vacuum step of a blank, which is the same stack with a layer of HfO₂, less this stack's.", "check_against_measurements": "This method missed its check: for six elements, differences between mean shifts were 0.32 V off, where 0.25 was allowed and predicting no change gives 0.44. That supports a large change's direction, and not its size. The other quantities are unchecked.", "limits": "There is no silicon channel, gate metal or fixed charge, and the layer was put at the interface by hand. The potentials have no explicit long-range electrostatics. PET-MAD's energies favour large dipoles more than r²SCAN's do, so it probably exaggerates differences between layers. The slab's free faces can set its gap. The melt's height is fixed by an assumed volume for each oxide, which the added thickness mostly repeats.", "note": "This is one small glass. Its step scatters from glass to glass by 0.6 to 1.2 V, depending on the layer, so only the mean of many is a prediction. A state's shares are as the DFT code divides it among the atoms, and another division would give other shares.", "zero_of_the_shifts": "The blank only adds HfO₂ to HfO₂, which should shift nothing, yet its vacuum step lies 0.26 ± 0.05 V from that of the stack with no layer, for an unknown cause. So the zero of these shifts is unsure by about that much, and those from the blank were mostly more negative than the measured ones. This layer's mean shift is negative from the blank and positive from the stack with no layer, so the calculation doesn't show which way it moves a threshold.", "threshold_shift_of_all_cells_V": {"mean": -0.23, "standard_error": 0.079, "cells": 127, "mean_from_the_stack_with_no_layer": 0.039}, "r2SCAN": {"vacuum_step_hafnia_less_silica_eV": -1.431, "slab_gap_eV": 4.123, "highest_filled_state_shares": {"Si": 0.03, "O": 0.94, "Hf": 0.01, "Mg": 0.01, "B": 0.0}, "lowest_empty_state_shares": {"Si": 0.0, "O": 0.46, "Hf": 0.52, "Mg": 0.02, "B": 0.0}, "threshold_shift_V": -0.095, "largest_force_left_eV_per_angstrom": 0.112, "dopants": {"B": {"effective_coordination_number": 2.93, "oxygen_bond_angstrom": 1.365, "share_of_its_oxygens_on_Si": 0.83, "share_of_its_oxygens_on_Hf": 0.08}, "Mg": {"effective_coordination_number": 4.04, "oxygen_bond_angstrom": 2.012, "share_of_its_oxygens_on_Si": 0.5, "share_of_its_oxygens_on_Hf": 0.62}}, "Si_O_Si_bridges": 37, "oxygens_on_one_Si": 22, "O_O_bonds": 0}, "structure_from_the_learned_potentials": {"cell_angstrom": [10.5, 10.5, 29.0], "elements": "Si Si O O Si O Si O Si Si O O O O O O Si O O Si O O Si O O O O O Si O O O O Si O O Si Si O O Si O Si Si O O Si Si O O O O O O Si O O O O O O O Si O O Si O Si Si O O Si O O O Hf Hf O Hf Hf O Hf Hf O O O O O O Hf O O O O O O O O O Hf Hf O O O Hf Hf O O O Hf O O O O Hf O Hf O O Hf Hf O Hf Hf Hf Hf O O O O O Hf O Hf O O O O O Hf O O O Hf O Mg Mg O O B Mg B O B Mg B O O O O O O", "tags": "101011110001111000100001101100000001100111100011101010011100011000010001112212221112122122111221222121121112122221211122121121211122221121211122111111111111111111", "positions_angstrom": [[1.075, 3.397, 12.43], [3.743, 7.962, 6.526], [3.096, 7.761, 17.64], [6.683, 7.696, 8.421], [5.384, 6.794, 16.21], [1.246, 7.887, 9.821], [6.109, 8.384, 11.576], [2.742, 5.653, 9.612], [7.82, 4.75, 7.579], [2.595, 2.684, 7.856], [5.491, 1.182, 6.692], [9.05, 0.819, 14.66], [4.164, 5.814, 16.336], [4.942, 8.303, 12.662], [5.892, 9.723, 10.687], [7.615, 5.301, 9.098], [2.109, 6.927, 8.836], [10.08, 1.79, 8.692], [6.135, 6.958, 10.776], [6.416, 6.373, 9.306], [4.412, 10.348, 8.654], [3.906, 3.559, 8.175], [4.159, 0.345, 7.118], [7.526, 8.432, 12.367], [8.461, 7.252, 17.695], [9.396, 4.462, 7.416], [5.847, 2.866, 12.157], [4.437, 1.505, 10.838], [6.806, 7.455, 6.809], [1.114, 6.364, 7.704], [6.284, 1.548, 9.189], [2.072, 2.208, 9.292], [2.573, 7.153, 5.674], [4.028, 4.717, 9.296], [5.128, 5.672, 8.643], [0.607, 3.501, 10.857], [10.146, 8.143, 9.93], [6.64, 1.864, 7.624], [7.368, 5.939, 6.554], [1.542, 4.901, 12.918], [2.541, 1.164, 13.889], [10.309, 2.782, 13.254], [9.093, 8.304, 12.058], [9.496, 8.738, 6.881], [3.752, 9.564, 6.226], [1.523, 3.654, 7.182], [6.939, 2.088, 13.018], [0.607, 2.101, 9.968], [4.45, 3.952, 10.665], [0.493, 5.216, 5.486], [6.874, 6.033, 16.116], [6.892, 3.44, 7.346], [2.338, 2.359, 12.769], [9.544, 8.254, 8.442], [1.056, 6.641, 6.112], [9.523, 7.061, 11.045], [9.569, 9.394, 10.868], [3.727, 0.127, 13.893], [3.296, 7.754, 8.091], [2.926, 1.389, 6.965], [8.011, 1.134, 7.226], [1.064, 0.513, 14.123], [2.572, 5.481, 14.052], [10.473, 7.84, 5.929], [5.292, 7.533, 6.194], [9.605, 1.288, 7.198], [10.063, 10.273, 6.816], [5.26, 0.482, 9.883], [0.107, 3.94, 6.478], [7.954, 8.522, 6.339], [10.096, 2.412, 6.09], [8.547, 6.158, 16.432], [3.253, 2.295, 19.068], [5.594, 9.267, 19.835], [1.776, 4.023, 21.697], [8.496, 0.522, 23.079], [9.91, 0.628, 12.799], [4.494, 7.528, 21.503], [3.249, 0.524, 23.088], [5.91, 2.274, 21.978], [5.599, 5.918, 19.923], [1.549, 8.99, 18.038], [1.589, 2.558, 17.864], [9.746, 4.026, 21.492], [0.509, 2.396, 19.74], [9.745, 0.525, 21.496], [4.545, 2.278, 23.455], [5.696, 2.154, 19.883], [4.495, 0.528, 21.5], [0.662, 5.774, 21.978], [0.358, 5.746, 19.982], [8.553, 2.351, 19.141], [0.26, 2.297, 16.312], [9.744, 7.525, 21.493], [1.775, 7.526, 21.698], [5.181, 0.745, 17.464], [9.793, 2.277, 23.453], [7.353, 9.275, 23.502], [7.352, 5.77, 23.507], [10.274, 0.349, 16.084], [5.91, 9.274, 21.98], [3.384, 4.136, 14.498], [5.921, 4.04, 18.127], [2.102, 2.274, 23.514], [9.732, 7.247, 19.366], [9.801, 0.726, 19.291], [9.421, 6.388, 15.179], [2.103, 9.275, 23.513], [0.132, 9.169, 19.689], [3.247, 7.524, 23.09], [7.024, 0.524, 21.687], [4.495, 4.032, 21.503], [1.775, 0.524, 21.7], [3.088, 9.493, 19.36], [0.662, 2.274, 21.982], [5.675, 7.388, 17.748], [6.906, 5.75, 18.408], [3.259, 5.573, 19.069], [9.794, 9.27, 23.453], [8.499, 7.521, 23.079], [9.671, 4.104, 19.275], [7.352, 2.272, 23.502], [4.505, 0.513, 19.299], [4.345, 7.706, 19.319], [0.661, 9.274, 21.981], [2.292, 5.857, 17.291], [7.025, 4.024, 21.688], [8.352, 5.676, 19.783], [0.44, 1.011, 11.124], [1.056, 0.54, 18.025], [7.022, 7.522, 21.695], [3.247, 4.024, 23.089], [9.794, 5.772, 23.45], [8.498, 4.022, 23.078], [0.677, 7.156, 17.947], [0.828, 9.122, 16.133], [4.544, 5.775, 23.464], [9.034, 0.023, 17.648], [2.102, 5.775, 23.509], [4.417, 3.949, 19.421], [1.698, 6.186, 15.237], [8.68, 4.793, 17.378], [4.546, 9.277, 23.459], [5.908, 5.772, 21.986], [7.984, 1.179, 12.252], [0.308, 7.671, 14.856], [6.812, 2.185, 18.113], [5.187, 7.798, 14.944], [3.612, 6.593, 13.499], [3.14, 3.326, 15.54], [4.748, 0.592, 15.498], [7.091, 2.359, 15.15], [7.637, 3.169, 14.105], [4.559, 7.555, 13.72], [9.43, 2.98, 15.021], [4.879, 2.76, 11.195], [9.97, 8.788, 13.32], [7.536, 2.435, 16.356], [2.894, 3.776, 16.804], [6.216, 1.481, 14.468], [0.778, 4.36, 17.991], [3.03, 1.957, 15.379]]}, "structure_after_r2SCAN": {"cell_angstrom": [10.5, 10.5, 29.0], "elements": "Si Si O O Si O Si O Si Si O O O O O O Si O O Si O O Si O O O O O Si O O O O Si O O Si Si O O Si O Si Si O O Si Si O O O O O O Si O O O O O O O Si O O Si O Si Si O O Si O O O Hf Hf O Hf Hf O Hf Hf O O O O O O Hf O O O O O O O O O Hf Hf O O O Hf Hf O O O Hf O O O O Hf O Hf O O Hf Hf O Hf Hf Hf Hf O O O O O Hf O Hf O O O O O Hf O O O Hf O Mg Mg O O B Mg B O B Mg B O O O O O O", "tags": "101011110001111000100001101100000001100111100011101010011100011000010001112212221112122122111221222121121112122221211122121121211122221121211122111111111111111111", "positions_angstrom": [[0.996, 3.463, 12.36], [3.743, 7.962, 6.526], [2.83, 7.853, 17.607], [6.683, 7.696, 8.421], [5.139, 6.937, 16.14], [1.238, 7.894, 9.82], [6.066, 8.394, 11.55], [2.74, 5.655, 9.607], [7.82, 4.75, 7.579], [2.595, 2.684, 7.856], [5.491, 1.182, 6.692], [8.932, 0.931, 14.569], [3.925, 5.957, 16.285], [4.845, 8.333, 12.571], [5.91, 9.734, 10.66], [7.615, 5.301, 9.098], [2.109, 6.927, 8.836], [10.08, 1.79, 8.692], [6.125, 6.959, 10.773], [6.416, 6.373, 9.306], [4.412, 10.348, 8.654], [3.906, 3.559, 8.175], [4.159, 0.345, 7.118], [7.472, 8.452, 12.362], [8.186, 7.412, 17.622], [9.396, 4.462, 7.416], [5.816, 2.894, 12.096], [4.406, 1.499, 10.82], [6.806, 7.455, 6.809], [1.114, 6.364, 7.704], [6.284, 1.548, 9.189], [2.072, 2.208, 9.292], [2.573, 7.153, 5.674], [4.028, 4.717, 9.296], [5.128, 5.672, 8.643], [0.551, 3.533, 10.784], [10.139, 8.162, 9.929], [6.64, 1.864, 7.624], [7.368, 5.939, 6.554], [1.408, 4.979, 12.842], [2.443, 1.258, 13.851], [10.228, 2.839, 13.162], [9.033, 8.354, 12.022], [9.496, 8.738, 6.881], [3.752, 9.564, 6.226], [1.523, 3.654, 7.182], [6.905, 2.112, 12.942], [0.604, 2.114, 9.946], [4.376, 3.948, 10.667], [0.493, 5.216, 5.486], [6.628, 6.177, 16.03], [6.892, 3.44, 7.346], [2.263, 2.447, 12.725], [9.544, 8.254, 8.442], [1.056, 6.641, 6.112], [9.502, 7.099, 11.053], [9.521, 9.432, 10.826], [3.629, 0.217, 13.857], [3.296, 7.754, 8.091], [2.926, 1.389, 6.965], [8.011, 1.134, 7.226], [0.97, 0.604, 14.085], [2.397, 5.589, 13.992], [10.473, 7.84, 5.929], [5.292, 7.533, 6.194], [9.605, 1.288, 7.198], [10.063, 10.273, 6.816], [5.253, 0.488, 9.877], [0.107, 3.94, 6.478], [7.954, 8.522, 6.339], [10.096, 2.412, 6.09], [8.295, 6.331, 16.353], [3.027, 2.394, 18.993], [5.36, 9.38, 19.755], [1.485, 4.138, 21.612], [8.204, 0.637, 22.994], [9.855, 0.664, 12.732], [4.203, 7.643, 21.418], [2.958, 0.639, 23.003], [5.619, 2.389, 21.893], [5.334, 6.032, 19.83], [1.3, 9.1, 17.993], [1.36, 2.666, 17.811], [9.455, 4.141, 21.408], [0.249, 2.513, 19.662], [9.454, 0.64, 21.412], [4.254, 2.392, 23.37], [5.46, 2.279, 19.8], [4.204, 0.643, 21.416], [0.371, 5.889, 21.894], [0.083, 5.865, 19.894], [8.307, 2.47, 19.044], [0.109, 2.406, 16.218], [9.452, 7.64, 21.409], [1.484, 7.641, 21.614], [5.008, 0.871, 17.392], [9.502, 2.392, 23.368], [7.062, 9.39, 23.418], [7.061, 5.885, 23.423], [10.101, 0.457, 16.023], [5.618, 9.389, 21.896], [3.222, 4.263, 14.464], [5.693, 4.153, 18.035], [1.811, 2.389, 23.429], [9.464, 7.365, 19.281], [9.545, 0.845, 19.209], [9.181, 6.581, 15.11], [1.812, 9.39, 23.428], [-0.133, 9.284, 19.623], [2.956, 7.639, 23.005], [6.733, 0.639, 21.602], [4.204, 4.147, 21.418], [1.484, 0.639, 21.615], [2.863, 9.64, 19.26], [0.371, 2.389, 21.897], [5.423, 7.535, 17.671], [6.645, 5.873, 18.317], [2.995, 5.646, 18.996], [9.503, 9.385, 23.368], [8.207, 7.636, 22.995], [9.41, 4.228, 19.183], [7.06, 2.387, 23.417], [4.29, 0.635, 19.215], [4.101, 7.832, 19.243], [0.37, 9.388, 21.897], [2.034, 5.957, 17.236], [6.734, 4.139, 21.603], [8.077, 5.796, 19.695], [0.448, 1.031, 11.109], [0.825, 0.654, 17.969], [6.73, 7.637, 21.61], [2.956, 4.139, 23.004], [9.502, 5.886, 23.365], [8.207, 4.136, 22.993], [0.411, 7.271, 17.866], [0.647, 9.231, 16.08], [4.253, 5.89, 23.38], [8.819, 0.141, 17.55], [1.81, 5.89, 23.424], [4.185, 4.055, 19.331], [1.478, 6.259, 15.165], [8.459, 4.969, 17.296], [4.255, 9.392, 23.374], [5.616, 5.887, 21.901], [7.938, 1.207, 12.158], [0.145, 7.781, 14.82], [6.578, 2.304, 17.996], [4.943, 7.954, 14.887], [3.402, 6.727, 13.434], [2.976, 3.441, 15.496], [4.679, 0.696, 15.425], [6.998, 2.463, 15.061], [7.562, 3.241, 13.998], [4.374, 7.664, 13.646], [9.335, 3.081, 14.895], [4.832, 2.761, 11.166], [9.894, 8.889, 13.277], [7.395, 2.586, 16.279], [2.672, 3.887, 16.751], [6.163, 1.537, 14.388], [0.535, 4.461, 17.918], [2.915, 2.069, 15.327]]}, "run_times": ["melt and quench of 2 cells with the learned potential PET-MAD, 64 runs (162 atoms): 2,674 to 4,575 s each on 4 vCPUs (AMD EPYC, Intel Xeon).", "r²SCAN relaxation, 128 runs (162 atoms): 99 to 1,332 s each on 16 vCPUs (AMD EPYC, Intel Xeon).", "HSE06 single point, 4 runs (162 atoms): 365 to 832 s each on 16 vCPUs (AMD EPYC, Intel Xeon)."]}